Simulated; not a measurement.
{"material": "amorphous La₀.₇Si₀.₃O₁.₆₅ on monolayer MoSe₂", "family": "amorphous insulators on monolayer channels", "design": {"channel": "MoSe2", "host": "La", "guest": "Si", "share": 0.3, "nitrogen": 0}, "what": "one periodic stack of amorphous La₀.₇Si₀.₃O₁.₆₅ and monolayer MoSe₂, with two interfaces", "formula": "La30Mo12H8O75Se24Si13", "method": "A stack is periodic, with one perfect trigonal prismatic sheet of 12 formula units between the two faces of a film of the insulator. The film was melted and quenched alone by the learned potential PET-MAD, with every mass set to 25 u, and four hydrogens on each face, which extra anions balance (two H₂O in an oxide). Restraints kept it within 21 Å, the anions apart, and each hydrogen on an anion near its face. That potential, with D3's dispersion, laid the sheet on the film and set the stack's height. Then r²SCAN+rVV10 relaxed its atoms for up to about eight steps at Γ, and r²SCAN at one other k-point lined up the sheet and the film's middle by the potentials at their atoms. The insulator's edges are medians over 6 cells of the glass alone, which PET-MAD quenched and r²SCAN relaxed. They are from PBE0 with 1/ε∞ of exact exchange, in one snapshot of PET-MAD's zero-point and 300 K vibrations. The sheet is cut from the 2H crystal, as r²SCAN+rVV10 relaxes that. Its edges are the free sheet's in HSE06, each moved as spin–orbit coupling moves r²SCAN's. The code is our DFT code, but for the crystal, the spin–orbit shifts and the glass's ε∞, which are VASP's.", "check_against_measurements": {"summary": "This method failed its check, against 20 barriers for holes by photoemission on MoS₂ and WS₂ of one or more layers. A change of insulator was 1.31 eV off (root mean square), where 0.5 was allowed and predicting no change gives 1.28. The values were 1.0 eV off, and the worst, one each of TiO₂ and ZnO, 2.5 eV. Three changes of channel on silica were 0.95 eV off, against 0.57. Six conduction edges by internal photoemission were from 0.4 eV too low to 1.4 eV too high. These figures are from before hydrogen was tethered to the anions in the melt. The channel's gap, which the barrier for electrons subtracts, is unchecked, as are the density, the permittivity and the bonds.", "properties": {}}, "caveats": ["The barriers rest on the dipoles of the film's faces, which the potential and the assumed amount of hydrogen set, and the standard errors leave that out. The potential feels no long-range field, and nothing keeps a film unpolarised. So a stack's barriers are for the film's middle, between faces whose own can differ by 2 eV. An insulator that is grown on a sheet may meet it quite differently, and its screening of the sheet's gap isn't included.", "A stack has a gap if r²SCAN gives it over 0.3 eV at its one k-point. The others are averaged in, and the mean is unsound if they are the majority.", "By our own rule, a cell is partly crystallised if its cations' strongest Bragg peak is over half a perfect crystal's. Glassy ones have 0.15 to 0.4 of it, and some lie between.", "The hybrid's gaps of these glasses can miss those of real films by about 2 eV either way. Silica's is 9.9 eV against a measured 8.9 (Afanas'ev and Stesmans, 2000).", "The quick quench leaves defects in some films, such as molecules of water, or silicon with under four anions."], "this_stack": {"electron_barrier_ev": 3.563, "hole_barrier_ev": 0.663, "r2scan_gap_at_one_k_point_ev": 1.393}, "mean_of_all_stacks": {"electron_barrier_ev": 3.182, "hole_barrier_ev": 1.05, "percent_with_a_gap": 100.0}, "partly_crystallised": false, "strongest_bragg_peak_of_the_cations": 0.236, "closest_pair_across_without_hydrogen": {"atoms": "Se–O", "angstrom": 2.86}, "hydrogens_on_no_anion": 0, "oxygens_with_two_or_more_hydrogens": 1, "silicons_with_under_four_anions": 0, "quench_ps": 14.7, "structure_from_learned_potential": {"lattice_angstrom": [[11.46, 0.0, 0.0], [-5.73, 9.924, 0.0], [0.0, 0.0, 25.954]], "sites_fractional": [["Mo", 0.1607, 0.6946, 0.063], ["Se", 0.8257, 0.363, 0.9989], ["Se", 0.8281, 0.3651, 0.1242], ["Mo", 0.328, 0.0277, 0.0628], ["Se", 0.994, 0.6955, 0.9993], ["Se", 0.9944, 0.6957, 0.1271], ["Mo", 0.159, 0.1925, 0.0608], ["Se", 0.8261, 0.8596, 0.0002], ["Se", 0.829, 0.8638, 0.1278], ["Mo", 0.3261, 0.5297, 0.062], ["Se", 0.9916, 0.193, 0.9968], ["Se", 0.9958, 0.1953, 0.1247], ["Mo", 0.4925, 0.86, 0.0632], ["Se", 0.1601, 0.5288, 0.9981], ["Se", 0.1588, 0.5266, 0.1263], ["Mo", 0.4943, 0.3607, 0.0632], ["Se", 0.1615, 0.0261, 0.9988], ["Se", 0.1621, 0.0301, 0.1262], ["Mo", 0.6589, 0.6956, 0.0649], ["Se", 0.3286, 0.362, 0.9986], ["Se", 0.3242, 0.3599, 0.1231], ["Mo", 0.8274, 0.0281, 0.0626], ["Se", 0.4951, 0.6953, 0.9991], ["Se", 0.49, 0.6932, 0.1275], ["Mo", 0.6595, 0.195, 0.0627], ["Se", 0.3275, 0.8608, 0.9992], ["Se", 0.3265, 0.8609, 0.1269], ["Mo", 0.8269, 0.5312, 0.063], ["Se", 0.4943, 0.1951, 0.9987], ["Se", 0.4938, 0.1943, 0.127], ["Mo", 0.9952, 0.8621, 0.0635], ["Se", 0.6586, 0.5312, 0.0017], ["Se", 0.6596, 0.5281, 0.1284], ["Mo", 0.9942, 0.3619, 0.0616], ["Se", 0.6596, 0.0275, 0.9993], ["Se", 0.6604, 0.0278, 0.126], ["O", 0.5441, 0.7964, 0.7483], ["O", 0.4607, 0.3739, 0.5697], ["O", 0.5761, 0.1244, 0.6713], ["O", 0.4298, 0.6621, 0.3055], ["O", 0.8449, 0.2378, 0.2148], ["La", 0.6858, 0.0139, 0.7106], ["La", 0.6849, 0.4124, 0.3774], ["O", 0.5288, 0.8142, 0.628], ["O", 0.3072, 0.8535, 0.7468], ["O", 0.495, 0.9214, 0.3041], ["O", 0.0467, 0.5126, 0.562], ["O", 0.1384, 0.6626, 0.4604], ["O", 0.0638, 0.9307, 0.6778], ["La", 0.4537, 0.0275, 0.821], ["O", 0.8169, 0.081, 0.6334], ["Si", 0.3201, 0.2337, 0.5656], ["O", 0.2616, 0.0574, 0.8531], ["La", 0.7123, 0.191, 0.5937], ["La", 0.922, 0.0491, 0.8221], ["La", 0.0443, 0.0487, 0.5094], ["O", 0.4708, 0.8443, 0.8672], ["O", 0.6846, 0.8464, 0.2781], ["O", 0.0997, 0.6849, 0.2612], ["O", 0.6017, 0.8327, 0.3747], ["O", 0.0099, 0.8893, 0.8876], ["Si", 0.1734, 0.7324, 0.7756], ["O", 0.1504, 0.7999, 0.8286], ["O", 0.496, 0.4743, 0.8421], ["Si", 0.0869, 0.9868, 0.3121], ["O", 0.654, 0.1134, 0.7828], ["O", 0.9743, 0.0265, 0.3373], ["La", 0.0181, 0.7562, 0.4182], ["O", 0.9002, 0.9149, 0.4299], ["La", 0.3268, 0.0265, 0.6778], ["O", 0.4853, 0.3874, 0.7111], ["O", 0.9096, 0.0864, 0.7402], ["La", 0.4181, 0.0273, 0.362], ["O", 0.4211, 0.923, 0.4342], ["La", 0.9492, 0.4117, 0.2779], ["O", 0.7374, 0.4047, 0.603], ["O", 0.0662, 0.8598, 0.4957], ["La", 0.3578, 0.6933, 0.6953], ["O", 0.6653, 0.1741, 0.3889], ["O", 0.9166, 0.3681, 0.3733], ["O", 0.2897, 0.1922, 0.5045], ["O", 0.5492, 0.2817, 0.8328], ["O", 0.9581, 0.9368, 0.591], ["O", 0.0824, 0.2759, 0.2648], ["O", 0.3522, 0.5032, 0.7516], ["La", 0.4849, 0.672, 0.819], ["O", 0.2918, 0.3873, 0.3303], ["Si", 0.8113, 0.207, 0.3682], ["La", 0.0795, 0.3831, 0.7523], ["O", 0.3509, 0.366, 0.2406], ["Si", 0.4391, 0.8484, 0.5882], ["O", 0.5811, 0.4723, 0.444], ["Si", 0.2242, 0.2875, 0.2797], ["O", 0.7393, 0.7887, 0.822], ["La", 0.9505, 0.5148, 0.654], ["O", 0.9897, 0.7227, 0.6137], ["O", 0.7487, 0.2643, 0.506], ["O", 0.3081, 0.1116, 0.6002], ["Si", 0.3649, 0.4197, 0.7022], ["La", 0.322, 0.2569, 0.8015], ["Si", 0.1214, 0.9239, 0.8405], ["O", 0.0421, 0.6734, 0.7389], ["O", 0.1078, 0.2462, 0.8182], ["O", 0.3494, 0.7223, 0.5487], ["La", 0.6572, 0.3106, 0.7396], ["La", 0.6694, 0.7086, 0.4233], ["La", 0.9881, 0.4272, 0.4732], ["O", 0.8347, 0.0444, 0.519], ["O", 0.3966, 0.1335, 0.7547], ["O", 0.7982, 0.4756, 0.29], ["La", 0.8683, 0.0577, 0.2519], ["O", 0.4139, 0.5589, 0.3991], ["La", 0.7177, 0.8543, 0.5685], ["La", 0.7723, 0.6693, 0.2824], ["O", 0.2112, 0.6161, 0.7873], ["Si", 0.9538, 0.8326, 0.6351], ["O", 0.2185, 0.2809, 0.706], ["La", 0.3597, 0.6963, 0.4529], ["O", 0.4562, 0.2411, 0.38], ["O", 0.8131, 0.1717, 0.309], ["O", 0.3202, 0.8458, 0.624], ["O", 0.5678, 0.5393, 0.3292], ["O", 0.804, 0.7708, 0.6617], ["O", 0.2005, 0.135, 0.2894], ["Si", 0.5552, 0.8237, 0.3146], ["Si", 0.9585, 0.054, 0.3983], ["La", 0.6916, 0.4535, 0.5167], ["O", 0.5891, 0.7992, 0.4858], ["O", 0.7318, 0.5174, 0.7992], ["La", 0.3428, 0.3239, 0.429], ["O", 0.8758, 0.339, 0.7149], ["La", 0.0273, 0.1184, 0.6578], ["O", 0.0993, 0.1623, 0.4234], ["O", 0.9935, 0.877, 0.269], ["La", 0.6509, 0.0319, 0.4682], ["O", 0.1513, 0.5002, 0.6706], ["O", 0.0382, 0.941, 0.7937], ["La", 0.8598, 0.7131, 0.7502], ["La", 0.2355, 0.4777, 0.5763], ["La", 0.1442, 0.756, 0.5466], ["O", 0.7766, 0.53, 0.6969], ["O", 0.402, 0.5176, 0.6521], ["O", 0.7067, 0.6476, 0.5545], ["O", 0.5406, 0.9825, 0.5565], ["O", 0.1833, 0.2466, 0.5822], ["O", 0.2156, 0.4598, 0.4887], ["O", 0.8556, 0.1158, 0.4035], ["Si", 0.6201, 0.4428, 0.8437], ["La", 0.6291, 0.5298, 0.6344], ["O", 0.8242, 0.6782, 0.3644], ["O", 0.8569, 0.5315, 0.4507], ["Si", 0.4277, 0.539, 0.3375], ["O", 0.6978, 0.4939, 0.8991], ["O", 0.1575, 0.9348, 0.3524], ["H", 0.7512, 0.2115, 0.2112], ["H", 0.0738, 0.7546, 0.2623], ["H", 0.3386, 0.3461, 0.2042], ["H", 0.1833, 0.7257, 0.2421], ["H", 0.0418, 0.9001, 0.9227], ["H", 0.7661, 0.7557, 0.8515], ["H", 0.7871, 0.5066, 0.9004], ["H", 0.4498, 0.8346, 0.9035]]}, "structure_after_r2scan": {"lattice_angstrom": [[11.46, 0.0, 0.0], [-5.73, 9.924, 0.0], [0.0, 0.0, 25.954]], "sites_fractional": [["Mo", 0.163, 0.7421, 0.0615], ["Se", 0.8301, 0.4096, 0.9975], ["Se", 0.8292, 0.4089, 0.125], ["Mo", 0.3295, 0.0756, 0.0602], ["Se", 0.9954, 0.7405, 0.9985], ["Se", 0.9959, 0.7422, 0.1257], ["Mo", 0.1632, 0.2421, 0.059], ["Se", 0.8289, 0.9084, 0.9976], ["Se", 0.8304, 0.911, 0.1255], ["Mo", 0.3293, 0.5763, 0.0601], ["Se", 0.9952, 0.2427, 0.9959], ["Se", 0.9992, 0.2423, 0.1238], ["Mo", 0.495, 0.9081, 0.0601], ["Se", 0.1621, 0.576, 0.9967], ["Se", 0.1633, 0.5751, 0.1252], ["Mo", 0.4962, 0.4098, 0.0603], ["Se", 0.1624, 0.074, 0.9959], ["Se", 0.1642, 0.0778, 0.1245], ["Mo", 0.6617, 0.743, 0.0623], ["Se", 0.3306, 0.4103, 0.9953], ["Se", 0.3281, 0.4095, 0.1229], ["Mo", 0.8296, 0.0768, 0.0606], ["Se", 0.4974, 0.7422, 0.9966], ["Se", 0.4935, 0.7422, 0.1253], ["Mo", 0.6625, 0.2424, 0.0606], ["Se", 0.3281, 0.9078, 0.9963], ["Se", 0.33, 0.9098, 0.1248], ["Mo", 0.8277, 0.5754, 0.0615], ["Se", 0.4965, 0.2431, 0.9961], ["Se", 0.4955, 0.2425, 0.1243], ["Mo", 0.9969, 0.9097, 0.0614], ["Se", 0.6628, 0.5793, 0.9978], ["Se", 0.6609, 0.5748, 0.1259], ["Mo", 0.9963, 0.4088, 0.0611], ["Se", 0.6624, 0.0758, 0.9963], ["Se", 0.6607, 0.0739, 0.1239], ["O", 0.545, 0.7779, 0.7476], ["O", 0.4577, 0.3715, 0.5685], ["O", 0.5753, 0.1092, 0.6739], ["O", 0.4278, 0.6519, 0.3015], ["O", 0.8439, 0.2362, 0.2113], ["La", 0.6867, 0.0001, 0.7121], ["La", 0.6837, 0.4037, 0.378], ["O", 0.5238, 0.7936, 0.6273], ["O", 0.3085, 0.8385, 0.7476], ["O", 0.4793, 0.9046, 0.3024], ["O", 0.044, 0.4968, 0.5623], ["O", 0.1342, 0.6479, 0.4602], ["O", 0.0651, 0.9212, 0.6782], ["La", 0.4508, 0.0094, 0.8222], ["O", 0.8145, 0.0661, 0.634], ["Si", 0.3217, 0.2259, 0.5661], ["O", 0.2586, 0.0391, 0.8575], ["La", 0.7098, 0.1786, 0.5956], ["La", 0.924, 0.0344, 0.8209], ["La", 0.0453, 0.0368, 0.5101], ["O", 0.4509, 0.8155, 0.868], ["O", 0.6771, 0.8432, 0.2723], ["O", 0.1354, 0.6719, 0.2691], ["O", 0.6046, 0.8234, 0.3698], ["O", 0.001, 0.8625, 0.8854], ["Si", 0.1751, 0.7167, 0.7761], ["O", 0.1522, 0.7829, 0.83], ["O", 0.4986, 0.4605, 0.848], ["Si", 0.0799, 0.9771, 0.3089], ["O", 0.6521, 0.0946, 0.7856], ["O", 0.9759, 0.0218, 0.3379], ["La", 0.015, 0.743, 0.4193], ["O", 0.9008, 0.9055, 0.4297], ["La", 0.3259, 0.0135, 0.6794], ["O", 0.4863, 0.3707, 0.7132], ["O", 0.9155, 0.0832, 0.7401], ["La", 0.4151, 0.0191, 0.3628], ["O", 0.4211, 0.9114, 0.4329], ["La", 0.9539, 0.4028, 0.2788], ["O", 0.7327, 0.3919, 0.6044], ["O", 0.0687, 0.8491, 0.4962], ["La", 0.3557, 0.6753, 0.6959], ["O", 0.6623, 0.1626, 0.3874], ["O", 0.9139, 0.3574, 0.3727], ["O", 0.292, 0.181, 0.5051], ["O", 0.5479, 0.2653, 0.8357], ["O", 0.9559, 0.9209, 0.5912], ["O", 0.0834, 0.2629, 0.2608], ["O", 0.3521, 0.484, 0.754], ["La", 0.4853, 0.6556, 0.8187], ["O", 0.2946, 0.3815, 0.324], ["Si", 0.8088, 0.196, 0.3672], ["La", 0.0777, 0.3635, 0.753], ["O", 0.3449, 0.3372, 0.2328], ["Si", 0.4363, 0.8338, 0.5889], ["O", 0.5799, 0.466, 0.4434], ["Si", 0.2247, 0.2744, 0.2764], ["O", 0.7407, 0.7776, 0.8228], ["La", 0.9497, 0.5, 0.656], ["O", 0.9891, 0.7089, 0.6162], ["O", 0.7467, 0.2526, 0.5067], ["O", 0.3179, 0.111, 0.6028], ["Si", 0.365, 0.4018, 0.7041], ["La", 0.3223, 0.2425, 0.8042], ["Si", 0.1215, 0.9066, 0.841], ["O", 0.0433, 0.6598, 0.7396], ["O", 0.1112, 0.2333, 0.8209], ["O", 0.3455, 0.7096, 0.5484], ["La", 0.6568, 0.2952, 0.7425], ["La", 0.668, 0.7013, 0.4223], ["La", 0.9836, 0.413, 0.4747], ["O", 0.8357, 0.0336, 0.5187], ["O", 0.3935, 0.1164, 0.7579], ["O", 0.8092, 0.4757, 0.288], ["La", 0.8679, 0.0462, 0.2518], ["O", 0.4106, 0.5501, 0.3962], ["La", 0.7163, 0.8429, 0.5688], ["La", 0.7747, 0.6629, 0.2827], ["O", 0.2111, 0.5989, 0.7871], ["Si", 0.9532, 0.82, 0.6365], ["O", 0.2191, 0.2624, 0.708], ["La", 0.3567, 0.6847, 0.4536], ["O", 0.454, 0.2328, 0.3813], ["O", 0.812, 0.1629, 0.3074], ["O", 0.3179, 0.8328, 0.6245], ["O", 0.5679, 0.5313, 0.3269], ["O", 0.8045, 0.7573, 0.6642], ["O", 0.2024, 0.1241, 0.2893], ["Si", 0.5499, 0.8148, 0.3113], ["Si", 0.9589, 0.0462, 0.3991], ["La", 0.6853, 0.441, 0.5176], ["O", 0.5882, 0.7897, 0.485], ["O", 0.7368, 0.5063, 0.8061], ["La", 0.3412, 0.3191, 0.4309], ["O", 0.8734, 0.3227, 0.7161], ["La", 0.0284, 0.1068, 0.6571], ["O", 0.0997, 0.1544, 0.4243], ["O", 0.9787, 0.8873, 0.2628], ["La", 0.6511, 0.0239, 0.469], ["O", 0.1485, 0.4811, 0.6709], ["O", 0.0444, 0.9278, 0.7931], ["La", 0.8602, 0.6978, 0.752], ["La", 0.2377, 0.4655, 0.5765], ["La", 0.1397, 0.7392, 0.548], ["O", 0.7746, 0.5142, 0.7003], ["O", 0.4003, 0.4995, 0.6541], ["O", 0.709, 0.6361, 0.5559], ["O", 0.54, 0.9688, 0.5577], ["O", 0.1812, 0.2331, 0.582], ["O", 0.2181, 0.4464, 0.4886], ["O", 0.8546, 0.107, 0.4032], ["Si", 0.6202, 0.4254, 0.8485], ["La", 0.6298, 0.5181, 0.6367], ["O", 0.8231, 0.6682, 0.3644], ["O", 0.8527, 0.5191, 0.4512], ["Si", 0.428, 0.5316, 0.3349], ["O", 0.6968, 0.4618, 0.9055], ["O", 0.1429, 0.9066, 0.3443], ["H", 0.75, 0.2107, 0.2142], ["H", 0.1144, 0.7411, 0.279], ["H", 0.3358, 0.276, 0.2058], ["H", 0.2332, 0.719, 0.267], ["H", 0.0211, 0.851, 0.9205], ["H", 0.7684, 0.7454, 0.8523], ["H", 0.7926, 0.505, 0.9004], ["H", 0.3846, 0.7798, 0.8951]]}, "definitions": "The barrier for holes is the channel's valence edge less the insulator's, and that for electrons is the insulator's conduction edge less the channel's. By our own rule, the glass's valence edge passes over one filled level for every 20 anions, which in oxides usually puts it 0.2 to 0.7 eV under the highest, and with nitrogen can put it further. Its conduction edge passes over up to as many empty levels that are spread over fewer than ten atoms.", "run_times": ["r²SCAN and HSE06 on the channel in our DFT code, 2 runs (3 to 12 atoms): 10 to 58 s each on 16 vCPUs (AMD EPYC).", "melt, quench and vibrations of the glass with PET-MAD, 6 runs (98 atoms): 1,743 to 2,119 s each on 4 vCPUs (AMD EPYC).", "r²SCAN relaxation of the glass in our DFT code, 6 runs (98 atoms): 202 to 848 s each on 16 vCPUs (AMD EPYC, Intel Xeon).", "levels of the glass in our DFT code, once with HSE06 and twice with dielectric-dependent PBE0, 6 runs (98 atoms): 207 to 514 s each on 16 vCPUs (AMD EPYC).", "melt and quench of the film with PET-MAD, 16 runs (126 atoms): 1,905 to 2,427 s each on 4 vCPUs (AMD EPYC).", "relaxation of the sheet on the film with PET-MAD and D3, 16 runs (162 atoms): 372 to 684 s each on 4 vCPUs (AMD EPYC).", "r²SCAN+rVV10 relaxation of the stack in our DFT code, 15 runs (162 atoms): 91 to 214 s each on 16 vCPUs (AMD EPYC, Intel Xeon).", "r²SCAN+rVV10 relaxation of the stack in our DFT code, with no result as it stopped with an error, 2 runs: 268 to 333 s each on 16 vCPUs (AMD EPYC)."]}